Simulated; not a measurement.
{"formula": "BaNi2Al5", "space_group": "Immm", "property": "surface energy and work function", "of": {"face": "(1 0 3)", "termination": "Ni, with BaAl5 at 0.85 Å beneath it as cut"}, "method": {"name": "r²SCAN on a slab", "program": "dft", "known_error": "In our r²SCAN tests, work functions were 0.2 eV too low on average and up to 0.7 (37 faces of 16 crystals), and five elements' mean surface energies within 21% of measurement; compounds' are untested."}, "notes": ["The slab has no spin, so any moment that Ni would take up at the face is left out.", "The surface stress is rough: in our test on one face of a metal, it went from 0.8 to 1.9 N/m with the mesh and the thickness.", "The cut breaks 14.2 Ba–Al (3.47 to 3.61 Å), 10.7 Al–Al (2.75 to 2.98 Å), 10.7 Ni–Al (2.29 to 2.48 Å), 3.6 Ba–Ni (3.46 Å) and 1.8 Ba–Ba (4.06 Å) bonds per nm², for the two new faces together.", "The slab is bare and stoichiometric. A learned potential (PET-OMat) chose its cut and starting positions, from which r²SCAN relaxed it. A reconstruction may have been missed, and no other thickness was tried."], "structure": {"cell": {"a": 4.055, "b": 7.091, "c": 10.188}, "sites": [["Ba", "2a", 0, 0, 0], ["Ni", "4j", 0.5, 0, 0.2753], ["Al", "2d", 0.5, 0, 0.5], ["Al", "8l", 0, 0.1869, 0.3298]], "relaxed_in": "r²SCAN", "starting_structure": "a calculated one from the Alexandria database", "slab": {"atoms": 32, "thickness_A": 10.4, "surface_cell": {"a": 7.09, "b": 8.69, "gamma": 114.1}}}, "values": {"surface_energy_J_per_m2": 1.2, "work_function_eV": 3.45, "tensile_surface_stress_averaged_over_directions_N_per_m": 0.0, "outer_atoms_move_out_from_slab_middle_A": {"Ni": -0.41}}, "ground_state": {"method": "r²SCAN", "program": "dft", "energy_above_hull_meV_per_atom": 30, "magnetic_order": "none"}, "run_times": {"this_property": ["The learned potential PET-OMat, first guess at the structure, which DFT may not use (8 atoms): 9 s on 4 vCPUs (AMD EPYC).", "The learned potential PET-OMat, screening and relaxations of candidate slabs, 3 runs (at most 112 atoms): from 28 s (1 face) to 4.2 min (13 faces) on 16 vCPUs, summing to 5.8 min.", "r²SCAN relaxation in a fixed cell, 4 runs (cell with vacuum, 5 steps): from 29 s (48 atoms, 24 k-points) to 80 s (32 atoms, 36 k-points) on 16 vCPUs, summing to 4.2 min.", "r²SCAN single point, 8 runs: from 12 s (8 atoms, 1,536 k-points) to 1.8 min (48 atoms, 63 k-points, cell with vacuum) on 16 vCPUs, summing to 7.7 min.", "Together these used 4.7 vCPU-hours.", "These runs were for 4 cuts of its faces together."]}}